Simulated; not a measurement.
{"stack_from_the_bottom_up": "Mo(110) | Rh(111), in a second orientation", "subject": "The electrical resistance and the adhesion of a clean, sharp join of two conductors, as at the floor of a via in a chip's wiring.", "series": ["Sharp joins of Mo and Rh (what changes is their faces or their orientation, and with those the strains of the match)"], "method": {"structure": "Plane-wave PAW r²SCAN in our DFT code, at 0 K, with a smooth cutoff centred on 450 eV and no spin–orbit coupling. The slab has 100 atoms and 66 Å², with vacuum beyond it and a dipole correction. Its crystals share one plane lattice, at which each bulk was relaxed along the normal. Each lead's outer planes keep that bulk's spacing, and the upper ones move as one block. The rest was relaxed with 12 k-points in the plane and 0.2 eV of Gaussian smearing, without spin.", "search": "The learned potentials PET-MAD-XS and PET-MAD proposed forms, in 360 relaxations and short anneals. Those varied each crystal's translation and twin, and the number of each lead's atoms at its face (by whole formula units), which come from or go to its bulk. 2 of 2 independent searches ended within 0.01 J/m² of PET-MAD's lowest. r²SCAN relaxed 3 forms, and the lowest that kept both leads' crystals whole is given. The faces, their terminations and orientation, and the repeat were chosen, and not searched. The interfaces were kept sharp, so mixing and reaction weren't tried.", "resistance": "Landauer transmission at zero bias between two semi-infinite perfect crystals, from plane-wave PAW DFT in our DFT code, in r²SCAN, PBEsol and LAK (the meta-GGA of Lebeda, Aschebrock and Kümmel), all on one structure. The junction's potential comes from a slab of 200 atoms, with about 15 Å or more of each crystal, k-points that span 38 Å or more, a Gaussian smearing of 0.1 eV and no search for lower electronic states. Each crystal's potential comes from a bulk run of its own. The plane waves fade out smoothly around 450 eV in r²SCAN, 360 eV in PBEsol and 570 eV in LAK. The conductance per area, G, is averaged over the electrons' energies at 300 K, with the atoms at rest, and is summed over 82 inequivalent k-points in r²SCAN, on a fixed mesh of 20×8. With G₁ and G₂ the perfect crystals' ballistic conductances, the specific resistance is 1/G − (1/G₁ + 1/G₂)/2, a formula that takes the arriving electrons' directions to be randomised. 1 fΩ m² is 10⁻¹⁵ Ω m².", "adhesion": "The work of adhesion parts two materials. A bare lead is left with a perfect, pure face, for which any atoms come from or go to its bulk. Each half keeps the stack's plane lattice, and was shaken and relaxed by r²SCAN, with no search for reconstructions. The energies are single points with 28 k-points and 0.15 eV of smearing, extrapolated to none, each with a search for lower electronic states, which tries other magnetic orders in r²SCAN only. PBEsol and RPBE use r²SCAN's structures, scaled evenly to their own mean volume of the two leads."}, "checks_and_errors": {"resistance": "This method missed its lab check. On sharp joins of 27 pairs of elemental metals, the main method differed from the resistances measured in cold, mostly sputtered multilayers by a factor of 1.8 on average, with 16 too high, and several off by over threefold. A magnet counted by a quarter of the sum of its two spins' resistances. Without the 4 pairs that mix most in those samples the mean factor was 1.6. Where two pairs' measurements differ by over 75%, it ordered them rightly 83% of the time. Through a layer of h-BN it was many orders of magnitude under the one measurement, whose transferred sheet may not have been in clean contact. We found no usable measurement for a conducting liner, a residue or a compound's join. As a second code, SIESTA with TBtrans repeated 88 of our smaller junctions in PBEsol, on the same structures and by the same formula. Of those, 53 had a liner or residue, and 81 were drawn at random. It gave no result on 2 more. It hadn't finished 2 more. Our DFT code's whole resistance differed from SIESTA's by a median 1.9%, and by at most 17%.", "adhesion": "Works of adhesion missed our lab check, on 12 similar pairs, nearly all with Cu. Clean cells at 0 K differed from the measurements, most of which were made hot, by 99% of their size on average (10 too high).", "our_tests_of_these_stacks": "In 12 stacks, longer leads with refined k-points moved the resistance by under 4%, but by 9% through graphene. In eight, denser k-points moved the work by under 1%. Relaxing 4 Å more of each lead moved the work by up to 3%, and the resistance by up to 4% in six joins and by 5, 9 and 21% through three crystalline films. In 12 joins drawn at random, a search of twice the effort from another seed found a form over 0.01 J/m² lower once, by 0.02 J/m². Another orientation can change both values far more.", "limits": "A real join is often rough, mixed or contaminated. A small repeat has no widely spaced misfit dislocations, and fixes the crystals' orientation and strain."}, "layers_in_r²SCAN": {"lower Mo": {"crystal": "bcc", "surface_cells": 9, "principal_strains_in_the_plane_percent": [2.2, 2.1], "strain_along_the_normal_percent": -1.9}, "upper Rh": {"crystal": "fcc", "surface_cells": 11, "principal_strains_in_the_plane_percent": [-2.0, -2.1], "strain_along_the_normal_percent": 1.2, "least_angle_between_its_closest_rows_and_those_of_the_crystal_below_deg": 5}, "atoms_added_to_the_lower_and_the_upper_lead's_perfect_face": [0, 0]}, "resistance": {"by_method": {"r²SCAN": {"specific_resistance_fOhm_m2": 0.936, "conductance_per_fOhm_m2": 0.625, "perfect_crystal's_ballistic_conductance_per_fOhm_m2": {"lower Mo": 1.12, "upper Rh": 2.28}, "percent_of_channels_reflected": {"lower Mo": 44.4, "upper Rh": 72.6}, "percent_that_must_reflect_for_want_of_a_channel_at_the_same_wavevector_of_this_cell": {"lower Mo": 0.0, "upper Rh": 51.0}, "change_in_the_resistance_on_every_other_k_point_percent": 2.0}, "PBEsol": {"specific_resistance_fOhm_m2": 0.886, "conductance_per_fOhm_m2": 0.6515, "perfect_crystal's_ballistic_conductance_per_fOhm_m2": {"lower Mo": 1.17, "upper Rh": 2.27}, "percent_of_channels_reflected": {"lower Mo": 44.2, "upper Rh": 71.3}, "percent_that_must_reflect_for_want_of_a_channel_at_the_same_wavevector_of_this_cell": {"lower Mo": 0.0, "upper Rh": 49.0}, "change_in_the_resistance_on_every_other_k_point_percent": 0.9}, "LAK": {"specific_resistance_fOhm_m2": 1.02, "conductance_per_fOhm_m2": 0.5873, "perfect_crystal's_ballistic_conductance_per_fOhm_m2": {"lower Mo": 1.08, "upper Rh": 2.28}, "percent_of_channels_reflected": {"lower Mo": 45.5, "upper Rh": 74.3}, "percent_that_must_reflect_for_want_of_a_channel_at_the_same_wavevector_of_this_cell": {"lower Mo": 0.0, "upper Rh": 53.0}, "change_in_the_resistance_on_every_other_k_point_percent": 2.5}}, "range_across_methods_as_percent_of_their_mean": 14.2, "what_it_adds_to_a_via_of_10_by_10_nm_in_r²SCAN_ohm": 9.36, "specific_resistance_if_the_join_scattered_every_electron_at_random_from_r²SCAN's_leads_fOhm_m2": 0.664}, "adhesion": {"lower Mo | upper Rh": {"work_of_adhesion_J_m2": {"r²SCAN": 5.11, "PBEsol": 5.41, "RPBE": 4.33}, "work_functions_of_the_parted_faces_in_r²SCAN_eV": {"lower half": 4.43, "upper half": 5.21}}}, "with_copper_for_comparison": {"Cu(111) | Mo(110)": {"specific_resistance_fOhm_m2": {"r²SCAN": 1.46, "PBEsol": 1.39, "LAK": 1.53}, "work_of_adhesion_J_m2": {"r²SCAN": 3.58, "PBEsol": 3.82, "RPBE": 2.85}}, "Cu(111) | Rh(111)": {"specific_resistance_fOhm_m2": {"r²SCAN": 0.422, "PBEsol": 0.427, "LAK": 0.418}, "work_of_adhesion_J_m2": {"r²SCAN": 3.27, "PBEsol": 3.48, "RPBE": 2.46}}}, "bonds_and_charges_in_r²SCAN": {"lower Mo | upper Rh": {"spacing_of_the_two_first_layers_A": 2.2, "their_ranges_of_heights_A": [0.06, 0.16], "pairs_of_the_two_materials": {"Mo-Rh": {"shortest_A": 2.57, "within_3.44_A": {"per_nm2": 47.0, "mean_A": 2.77}}}, "atoms_at_the_interface": {"lower Mo": {"Mo": {"atoms": 9, "mean_bader_charge_e": 0.32}}, "upper Rh": {"Rh": {"atoms": 11, "mean_bader_charge_e": -0.26}}}}, "the leads' deeper relaxed planes": {"lower Mo": {"Mo": {"atoms": 18, "mean_bader_charge_e": 0.01}}, "upper Rh": {"Rh": {"atoms": 22, "mean_bader_charge_e": 0.0}}}, "net_bader_charge_e_per_nm2": {"lower Mo": 4.4, "upper Rh": -4.4}}, "notes": ["r²SCAN found moments of up to 0.3 μB in the upper half, counting the slab's far faces. The other methods' single points lost them, so those moments may be an artefact of r²SCAN."], "structure": {"about": "The relaxed slab. Its first 18 atoms and its next 22 are perfect crystal, which the lower and the upper lead continue.", "cell_A": [[4.5553, 0.0, 0.0], [-2.2777, 14.4797, 0.0], [0.0, 0.0, 33.0]], "atoms_A": [["Mo", 2.278, 8.044, 8.685], ["Mo", 0.0, 6.435, 8.685], ["Mo", 2.278, 4.827, 8.685], ["Mo", 0.0, 3.218, 8.685], ["Mo", 2.278, 1.609, 8.685], ["Mo", 0.0, 0.0, 8.685], ["Mo", 0.0, 12.871, 8.685], ["Mo", 2.278, 11.262, 8.685], ["Mo", 0.0, 9.653, 8.685], ["Mo", 2.278, 6.435, 6.5], ["Mo", 0.0, 4.827, 6.5], ["Mo", 2.278, 3.218, 6.5], ["Mo", 0.0, 1.609, 6.5], ["Mo", 2.278, 0.0, 6.5], ["Mo", 2.278, 12.871, 6.5], ["Mo", 0.0, 11.262, 6.5], ["Mo", 2.278, 9.653, 6.5], ["Mo", 0.0, 8.044, 6.5], ["Rh", -1.158, 10.549, 24.119], ["Rh", 1.12, 9.233, 24.119], ["Rh", -1.158, 7.916, 24.119], ["Rh", 1.12, 6.6, 24.119], ["Rh", 3.397, 5.284, 24.119], ["Rh", 1.12, 3.967, 24.119], ["Rh", 3.397, 2.651, 24.119], ["Rh", 1.12, 1.335, 24.119], ["Rh", 3.397, 0.018, 24.119], ["Rh", -1.158, 13.182, 24.119], ["Rh", 1.12, 11.865, 24.119], ["Rh", 1.878, 10.549, 26.339], ["Rh", -0.399, 9.233, 26.339], ["Rh", 1.878, 7.916, 26.339], ["Rh", -0.399, 6.6, 26.339], ["Rh", 1.878, 5.284, 26.339], ["Rh", -0.399, 3.967, 26.339], ["Rh", 1.878, 2.651, 26.339], ["Rh", 4.156, 1.335, 26.339], ["Rh", 1.878, 0.018, 26.339], ["Rh", 1.878, 13.182, 26.339], ["Rh", -0.399, 11.865, 26.339], ["Mo", 2.157, 12.895, 15.22], ["Mo", -0.034, 11.282, 15.246], ["Mo", 2.366, 9.635, 15.224], ["Mo", 0.144, 8.036, 15.189], ["Mo", 2.42, 6.443, 15.191], ["Mo", 0.08, 4.842, 15.226], ["Mo", 2.235, 3.197, 15.243], ["Mo", -0.124, 1.589, 15.217], ["Mo", 2.137, 0.002, 15.199], ["Mo", 2.266, 11.263, 13.073], ["Mo", 0.04, 9.662, 13.062], ["Mo", 2.35, 8.048, 13.047], ["Mo", 0.071, 6.432, 13.047], ["Mo", 2.314, 4.819, 13.064], ["Mo", -0.015, 3.218, 13.071], ["Mo", 2.221, 1.612, 13.057], ["Mo", 4.485, 0.0, 13.05], ["Mo", -0.055, 12.868, 13.058], ["Mo", 2.297, 9.655, 10.874], ["Mo", 0.034, 8.045, 10.869], ["Mo", 2.311, 6.434, 10.869], ["Mo", 0.017, 4.824, 10.874], ["Mo", 2.27, 3.218, 10.876], ["Mo", -0.028, 1.61, 10.872], ["Mo", 2.243, 0.0, 10.87], ["Mo", 2.251, 12.87, 10.872], ["Mo", -0.005, 11.263, 10.877], ["Rh", -1.16, 10.517, 17.501], ["Rh", 1.047, 9.215, 17.426], ["Rh", 3.292, 7.913, 17.341], ["Rh", 1.016, 6.594, 17.343], ["Rh", 3.329, 5.295, 17.434], ["Rh", 1.127, 3.989, 17.503], ["Rh", 3.5, 2.666, 17.469], ["Rh", 1.28, 1.351, 17.373], ["Rh", 3.574, 0.012, 17.346], ["Rh", -1.001, 13.153, 17.381], ["Rh", 1.215, 11.84, 17.478], ["Rh", 1.873, 10.556, 19.726], ["Rh", -0.428, 9.233, 19.709], ["Rh", 1.834, 7.914, 19.673], ["Rh", -0.442, 6.596, 19.675], ["Rh", 1.852, 5.276, 19.71], ["Rh", -0.403, 3.953, 19.725], ["Rh", 1.897, 2.634, 19.717], ["Rh", 4.182, 1.321, 19.697], ["Rh", 1.904, 0.016, 19.675], ["Rh", 1.904, 13.19, 19.698], ["Rh", -0.383, 11.876, 19.717], ["Rh", 0.357, 10.543, 21.934], ["Rh", 2.625, 9.225, 21.927], ["Rh", 0.342, 7.913, 21.914], ["Rh", 2.619, 6.603, 21.914], ["Rh", 0.347, 5.291, 21.927], ["Rh", 2.635, 3.973, 21.934], ["Rh", 0.368, 2.652, 21.931], ["Rh", 2.652, 1.333, 21.921], ["Rh", 0.377, 0.018, 21.917], ["Rh", 0.374, 13.183, 21.922], ["Rh", 2.645, 11.863, 21.931]]}, "run_times": ["r²SCAN relaxation of a bulk crystal, in our DFT code, 2 runs (1 atoms): 4 s each on 8 vCPUs (AMD EPYC).", "r²SCAN relaxation of the bulk crystals on their common plane lattice, in our DFT code (1 atoms): 111 s on 16 vCPUs (Intel Xeon).", "search for the stack's forms with the learned potentials PET-MAD-XS and PET-MAD, 2 runs (100 atoms): 280 to 295 s each on 16 vCPUs (AMD EPYC).", "r²SCAN relaxation of the stack, in our DFT code, 3 runs (98 to 100 atoms): 339 to 551 s each on 16 vCPUs (AMD EPYC).", "r²SCAN single point of a strained bulk crystal, in our DFT code (1 atoms): 38 s on 16 vCPUs (AMD EPYC).", "r²SCAN single point, in our DFT code, 3 runs (45 to 100 atoms): 517 to 3,885 s each on 16 vCPUs (AMD EPYC).", "r²SCAN relaxation of one of the parted halves, in our DFT code, 2 runs (45 to 55 atoms): 60 to 69 s each on 16 vCPUs (AMD EPYC, Intel Xeon).", "PBEsol relaxation of a bulk crystal, in our DFT code, 2 runs (1 atoms): 6 to 9 s each on 8 vCPUs (AMD EPYC).", "PBEsol single point, in our DFT code, 3 runs (45 to 100 atoms): 197 to 1,317 s each on 16 vCPUs (AMD EPYC, Intel Xeon).", "RPBE relaxation of a bulk crystal, in our DFT code, 2 runs (1 atoms): 6 s each on 8 vCPUs (AMD EPYC).", "RPBE single point, in our DFT code, 3 runs (45 to 100 atoms): 330 to 1,205 s each on 16 vCPUs (AMD EPYC, Intel Xeon).", "r²SCAN transmission in our DFT code (200 atoms): 150 s on one H100.", "PBEsol transmission in our DFT code (200 atoms): 138 s on one H100.", "LAK transmission in our DFT code (200 atoms): 182 s on one H100."]}